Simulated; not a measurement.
{"formula": "NaTlIn2Br4", "space_group": "P2/m", "property": "relaxed structure and formation energy", "method": {"name": "r²SCAN+rVV10", "program": "our DFT code"}, "notes": ["A learned potential took the relaxation's first steps, and DFT finished it. No distortion of lower symmetry was looked for, except any that an order of spins or orbitals brings, so the crystal may be unstable against one.", "The values with spin–orbit coupling rest on a further run, with no atom moved. All the others leave it out. In our tests on six compounds, our DFT code and VASP differed by 0.01 eV per atom on average in the coupling's effect on the formation energy.", "The hull is built from a list of measured and predicted phases of these elements, in the same method. Most of those were relaxed by a learned potential and then loosely by DFT, which in a few left the potential's cell as it was.", "Without spin–orbit coupling, which lowers free atoms of Tl, Pb, Bi and Po, the cohesive energy is too high.", "A label such as In1 counts that element's sites, in the structure's order.", "The formation energy is relative to bcc Na, hcp Tl, fcc In and solid Br₂.", "Our list of phases has no other structure of this formula, so none was compared.", "Without spin–orbit coupling, the gap in r²SCAN+rVV10 of a halide of Tl or Pb is typically about 10% too narrow.", "With spin–orbit coupling a gap in r²SCAN+rVV10 is usually too narrow, so it needn't be nearer the real one than the gap without."], "structure": {"cell": {"a": 7.903, "b": 4.468, "c": 7.944, "beta": 108.52}, "sites": [["Na", "1a", 0, 0, 0], ["Tl", "1e", 0.5, 0.5, 0], ["In", "1f", 0, 0.5, 0.5], ["In", "1g", 0.5, 0, 0.5], ["Br", "2m", 0.2347, 0, 0.7614], ["Br", "2n", 0.2268, 0.5, 0.2287]], "relaxed_in": "r²SCAN+rVV10", "before_relaxation": {"source": "a calculated one from the Alexandria database", "space_group": "P2/m", "cell": {"a": 8.043, "b": 4.621, "c": 8.049, "beta": 109.22}, "sites": [["Na", "1a", 0, 0, 0], ["Tl", "1e", 0.5, 0.5, 0], ["In", "1f", 0, 0.5, 0.5], ["In", "1g", 0.5, 0, 0.5], ["Br", "2m", 0.2353, 0, 0.7602], ["Br", "2n", 0.2302, 0.5, 0.2323]]}}, "values": {"formation_energy_eV_per_atom": -0.992, "energy_above_hull_meV_per_atom": 67, "cohesive_energy_eV_per_atom": 2.83, "band_gap_eV": 1.49, "gap_is_direct": false, "least_direct_gap_eV": 1.57, "density_g_per_cm3": 4.85, "volume_Å3_per_atom": 33.24, "magnetic_order": "none", "formation_energy_with_spin_orbit_eV_per_atom": -0.967, "band_gap_with_spin_orbit_eV": 1.32, "least_direct_gap_with_spin_orbit_eV": 1.4, "dimensions_of_bonding": 3, "is_polar": false, "nearest_neighbours_Å": {"Na–Br": 3.04, "In–Br": 3.21, "Tl–Br": 3.23}, "neighbours": {"Na": "6 Br (2 at 3.04 and 4 at 3.07 Å) [NaBr₆ octahedron, angles 87 to 93°]", "Tl": "6 Br at 3.23 Å [TlBr₆ octahedron, angles 85 to 95°]", "In1": "6 Br at 3.21 Å [InBr₆ octahedron, angles 84 to 96°]", "In2": "6 Br (4 at 3.37 and 2 at 3.39 Å) [InBr₆ octahedron, angles 83 to 97°]", "Br1": "1 Na at 3.04 Å, 3 In (2 at 3.21 and 1 at 3.39 Å) and 2 Tl at 3.23 Å", "Br2": "2 Na at 3.07 Å, 3 In (1 at 3.21 and 2 at 3.37 Å) and 1 Tl at 3.23 Å"}, "lowest_mixture_of_other_formulas": [{"formula": "InBr", "space_group": "Cmcm", "share_of_atoms": 0.5, "formation_energy_eV_per_atom": -0.741, "structure_is_from": "the Materials Project"}, {"formula": "NaBr", "space_group": "Fm-3m", "share_of_atoms": 0.25, "formation_energy_eV_per_atom": -1.8, "structure_is_from": "the Materials Project"}, {"formula": "TlBr", "space_group": "Pm-3m", "share_of_atoms": 0.25, "formation_energy_eV_per_atom": -0.954, "structure_is_from": "the Materials Project"}], "energy_above_that_mixture_meV_per_atom": 67}, "notes_on_the_results": {"notes": ["Through its 6 Br, Na shares edges with 2 Na, 4 Tl and 6 In, and corners with 6 In. Through its 6 Br, Tl shares edges with 4 Na, 2 Tl and 6 In, and corners with 6 In. Through its 6 Br, In1 shares edges with 4 Na, 2 Tl and 6 In, and corners with 6 Tl. Through its 6 Br, In2 shares edges with 2 Na, 4 Tl and 6 In, and corners with 6 Na.", "No moments survive from a start with parallel spins.", "The band gap is indirect, from Γ to the zone-boundary point k = (0.5, 0.5, −0.5). The least direct gap lies at the zone-boundary point k = (0.5, 0.5, −0.5). Here k is in the reciprocal axes of the conventional cell."], "on_the_method": {"known_error": "On compounds with a large volume per atom in our tests, it missed measured formation enthalpies by 0.06 eV per atom and volumes by 1.7% on average. Its competing phases and elements may have used any of our builds. Put on one zero, their energies agreed within 0.13 meV per atom in nine of ten, but about one magnetic run in fifty ended in another state."}}, "run_times": {"relaxation_and_ground_state": ["The learned potential PET-MAD, first guess at the structure, which DFT may not use (8 atoms): 14 s on 4 vCPUs (AMD EPYC).", "Our DFT code, r²SCAN+rVV10 single point, 2 runs (8 atoms, 32 k-points): 8 s and 21 s (spin-polarised) on 4 vCPUs (Intel Xeon).", "Our DFT code, r²SCAN+rVV10 relaxation (8 atoms, 32 k-points, 6 steps): 14 s on 4 vCPUs (Intel Xeon).", "Our DFT code, r²SCAN+rVV10 relaxation (8 atoms, 144 k-points, 4 steps): 23 s on 16 vCPUs (Intel Xeon).", "Our DFT code, r²SCAN+rVV10 single point with band energies (8 atoms, 32 k-points, bands at 94 k-points): 12 s on 16 vCPUs (Intel Xeon).", "Our DFT code, r²SCAN+rVV10 single point with band energies (8 atoms, 32 k-points, bands at 20 k-points): 10 s on 4 vCPUs (Intel Xeon).", "Our DFT code, r²SCAN+rVV10+SOC single point with band energies, 2 runs (8 atoms, 32 k-points): 7 s (bands at 12 k-points) and 7 s (with a search for the band edges over many further k-points) on 16 vCPUs (Intel Xeon).", "Together these used 18 vCPU-minutes."]}}